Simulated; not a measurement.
{"formula": "La2Cu2SnSi", "space_group": "P-6m2", "property": "electric field gradients and quadrupole couplings", "method": {"name": "r²SCAN", "program": "dft", "known_error": "In our tests on 74 crystals, 83 quadrupole couplings of various elements lay typically 10% from the measured ones, and within 25% four times in five, though small ones can be far off."}, "notes": ["The gradients are for atoms at rest. Vzz is the tensor's principal value of largest size. A coupling is the size of eQVzz/h, for the isotope's tabulated quadrupole moment Q (Stone, IAEA, INDC(NDS)-0833, 2021). A site's number counts its element's sites in the structure's order.", "Spin–orbit coupling is left out, which can move the gradients at and beside Sn. In our tests it moved some heavy elements' by next to nothing, and Bi's in Bi₂Se₃ by over half."], "caution": "Some of these results are doubtful; see the notes after them.", "values": {"sites": {"La": {"Vzz_1e21_V_per_m2": -2.19, "asymmetry": 0.0, "isotope": "139La", "quadrupole_coupling_size_MHz": 10.9, "highest_NQR_line_MHz": 2.33}, "Cu1": {"Vzz_1e21_V_per_m2": 7.91, "asymmetry": 0.0, "Vzz_axis": "along c", "isotope": "63Cu", "quadrupole_coupling_size_MHz": 42.1, "highest_NQR_line_MHz": 21.0}, "Cu2": {"Vzz_1e21_V_per_m2": 7.78, "asymmetry": 0.0, "Vzz_axis": "along c", "isotope": "63Cu", "quadrupole_coupling_size_MHz": 41.4, "highest_NQR_line_MHz": 20.7}, "Sn": {"Vzz_1e21_V_per_m2": -0.91, "asymmetry": 0.0}, "Si": {"Vzz_1e21_V_per_m2": -1.67, "asymmetry": 0.0}}}, "structure": {"cell": {"a": 4.394, "c": 8.41}, "sites": [["La", "2g", 0, 0, 0.2377], ["Cu", "1c", "1/3", "2/3", 0], ["Cu", "1f", "2/3", "1/3", 0.5], ["Sn", "1d", "1/3", "2/3", 0.5], ["Si", "1e", "2/3", "1/3", 0]], "relaxed_in": "r²SCAN", "starting_structure": "a calculated one from the Open Quantum Materials Database"}, "ground_state": {"method": "r²SCAN", "program": "dft", "energy_above_hull_meV_per_atom": 30, "magnetic_order": "none"}, "notes_on_the_results": {"notes": ["By Löwdin's projections, Cu1's d orbitals hold 9.70 electrons, and dxy + dx²−y² − (dxz + dyz)/2 − dz² is −0.05, with z along the axis of Vzz; Cu2's d orbitals hold 9.74 electrons, and dxy + dx²−y² − (dxz + dyz)/2 − dz² is −0.04, with z along the axis of Vzz. These counts move charge from anions to cations, so they compare only between sites with like neighbours, and to about 0.03 electron. A positive imbalance makes Vzz more positive, but uneven p orbitals, which aren't counted, often outweigh it.", "At La, Sn and Si, a coarser mesh of k-points may change the gradient by up to a quarter, or by 0.04 × 10²¹ V/m² where it is small."]}, "run_times": {"this_property": ["r²SCAN single point with electric field gradients (6 atoms, 3,610 k-points): 17 s on 16 vCPUs (AMD EPYC).", "r²SCAN single point with electric field gradients (6 atoms, 1,800 k-points): 36 s on 4 vCPUs (AMD EPYC).", "r²SCAN single point (6 atoms, 726 k-points): 21 s on 4 vCPUs (AMD EPYC).", "Together these used 8.3 vCPU-minutes."]}}